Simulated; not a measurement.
{"formula": "Ba5Sr3", "space_group": "Cmmm", "property": "Bader charges", "method": {"name": "r²SCAN, with Bader's analysis of the density", "program": "our DFT code", "known_error": "In our tests on over 100 crystals, our DFT code's and VASP's mean charges of an element differed by 0.01 e in the median, and by about 0.3 e at most, in perchlorates, where our DFT code's match a calculation with all the electrons."}, "notes": ["Sites are numbered by element in the order of the structure's list, and are given only where an element's atoms differ by 0.05 e or more.", "A Bader charge is not an oxidation state: in a salt it's usually smaller, and in an alloy it also counts how the atoms share the space.", "Our own script averages the atoms' charges, and gives any maximum of the density on a bond between two like atoms of a non-metal or metalloid to those atoms.", "Electrons between the atoms, as in an electride, count as an atom's unless the density has a maximum there."], "caution": "The crystal's structure or ground state is in some doubt; see the notes after the results.", "structure": {"cell": {"a": 9.98, "b": 14.007, "c": 7.006}, "sites": [["Ba", "2a", 0, 0, 0], ["Ba", "4e", 0.25, 0.25, 0], ["Ba", "4j", 0, 0.2528, 0.5], ["Sr", "2b", 0.5, 0, 0], ["Sr", "4h", 0.2501, 0, 0.5]], "relaxed_in": "r²SCAN", "starting_structure": "a calculated one from the Alexandria database"}, "values": {"mean_charges_e": {"Ba": 0.17, "Sr": -0.28}, "charges_of_unlike_sites_e": {"Ba1": 0.2, "Ba2": 0.09, "Ba3": 0.23, "Sr1": -0.05, "Sr2": -0.39}, "mean_basin_volumes_Å3": {"Ba": 58.6, "Sr": 65.5}}, "ground_state": {"method": "r²SCAN", "program": "our DFT code", "energy_above_hull_meV_per_atom": 22, "magnetic_order": "none", "kind_of_order_is_decided_in_this_method": false}, "notes_on_the_results": {"notes": ["The remaining notes are on the crystal's structure and ground state.", "A rougher run with a net moment of 1 μB held in the primitive cell lay 12.4 meV per atom lower, so a state with moments probably lies lower."]}, "run_times": {"this_property": ["Our DFT code, r²SCAN single point with Bader charges (8 atoms, 192 k-points): 30 s on 4 vCPUs (AMD EPYC)."]}}